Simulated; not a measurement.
{"formula": "NbFeSb", "space_group": "F-43m", "property": "Seebeck coefficient against doping and temperature", "of": {"carriers": "electrons"}, "method": {"name": "Boltzmann equation at a constant relaxation time, on HSE06's bands with spin–orbit coupling, as our own script fitted them to its levels and r²SCAN's", "program": "The DFT code and BoltzTraP2 26.3.1", "known_error": "In our tests on 16 doped crystals with gaps under 1 eV in r²SCAN, it missed 66 measured coefficients by 20 μV/K in the median, and nine in ten by under 70."}, "notes": ["BoltzTraP2 interpolated the bands from 160 k-points that symmetry leaves distinct, and misses further points near the edges by about 2 meV.", "In an intermetallic compound of a transition metal, HSE06 can make the gap far too wide.", "Each mass is that of one parabolic band with as many electrons and the same conductivity or Seebeck coefficient.", "While one sign of carrier conducts, the coefficient depends on how the relaxation time changes with energy, and not on its length. The second set of values has scattering in proportion to the density of states, which in doped crystals missed measurements by more, nearly always falling short, and sometimes had the wrong sign.", "Doping only moves the Fermi level in the static crystal's bands, which is crude at 10²¹ per cm³. Phonon drag and polarons are left out, and whether the crystal can be so doped or so heated isn't calculated."], "caution": "Some of these results are doubtful; see the notes after them.", "structure": {"cell": {"a": 5.925}, "sites": [["Nb", "4a", 0, 0, 0], ["Fe", "4c", 0.25, 0.25, 0.25], ["Sb", "4b", 0.5, 0.5, 0.5]], "relaxed_in": "r²SCAN", "starting_structure": "a calculated one from the Materials Project"}, "values": {"net_doping_per_cm3": [1e+18, 1e+19, 1e+20, 1e+21], "seebeck_coefficient_microvolt_per_K": {"300 K": [-454, -261, -99, -20], "600 K": [-548, -352, -169, -57], "900 K": [-604, -414, -226, -103]}, "seebeck_coefficient_with_scattering_by_density_of_states_microvolt_per_K": {"300 K": [-401, -210, -62, 16], "600 K": [-491, -295, -117, 17], "900 K": [-543, -347, -158, -3]}, "conductivity_over_relaxation_time_1e18_per_ohm_m_s": {"300 K": [0.082, 0.81, 7.6, 49], "600 K": [0.075, 0.75, 7.1, 45], "900 K": [0.066, 0.65, 6.2, 40]}, "undoped_seebeck_coefficient_microvolt_per_K": {"900 K": -268}, "undoped_seebeck_coefficient_with_scattering_by_density_of_states_microvolt_per_K": {"900 K": -676}, "undoped_conductivity_over_relaxation_time_1e18_per_ohm_m_s": {"900 K": 0.0088}, "undoped_carriers_of_each_sign_per_cm3": {"900 K": 9.4e+16}, "fermi_level_above_the_conduction_band_bottom_eV": {"300 K": [-0.07, -0.01, 0.09, 0.38], "600 K": [-0.2, -0.08, 0.07, 0.35], "900 K": [-0.36, -0.18, 0.02, 0.3]}, "conductivity_mass_in_electron_masses": {"300 K": [0.34, 0.35, 0.37, 0.58], "600 K": [0.38, 0.38, 0.4, 0.62], "900 K": [0.43, 0.43, 0.46, 0.7]}, "seebeck_mass_in_electron_masses": {"300 K": [0.74, 0.74, 0.77, 0.68], "600 K": [0.77, 0.77, 0.78, 0.97], "900 K": [0.83, 0.83, 0.86, 1.2]}, "highest_power_factor_over_relaxation_time_1e10_W_per_m_K2_s": {"300 K": 7.7, "600 K": 21, "900 K": 42}, "doping_at_that_power_factor_per_cm3": {"300 K": 6e+19, "600 K": 2e+20, "900 K": 1e+21}, "seebeck_coefficient_at_that_power_factor_microvolt_per_K": {"300 K": -130, "600 K": -140, "900 K": -103}, "gap_of_these_bands_eV": 1.25}, "ground_state": {"method": "r²SCAN", "program": "dft", "energy_above_hull_meV_per_atom": 0, "magnetic_order": "none"}, "notes_on_the_results": {"notes": ["The bands are r²SCAN's, corrected by a fit to HSE06's own levels at 78 k-points. Near the edges the fit misses a point that is left out of it by about 7 meV, on average.", "The bands have a gap of 1.25 eV, against a gap of 0.74 eV in r²SCAN with spin–orbit coupling.", "Within 0.3 eV of their bottom, the conduction bands have minima at X (3 valleys). Valleys with a barrier of under 15 meV between them count as one.", "The undoped values hang on the gap, and the coefficient above all on the assumption that electrons and holes have the same relaxation time. At 900 K they hold only for a perfect crystal, since a real one's defects can outnumber so few carriers. At 300 and 600 K the gap is too wide for the sums to give them.", "The highest power factor is sought among the dopings of 10¹⁷ to 10²¹ per cm³ that give the coefficient the carriers' own sign, and leave the Fermi level within 0.5 eV of the gap. At 900 K it is still rising at one of those limits.", "The remaining notes are on the crystal's structure and ground state.", "Without spin–orbit coupling, a narrow gap in r²SCAN of a compound of Sb, Te, Hg or Tl can be too wide as well as too narrow."]}, "run_times": {"this_property": ["r²SCAN+SOC single point with band energies, 6 runs (3 atoms, 7×7×7 k-mesh): from 7 s (bands at 10 k-points) to 15 s (bands at 47 k-points) on 4 vCPUs (AMD EPYC), summing to 61 s.", "Gaussian-process model of a hybrid's correction to the bands, 4 runs: 1 to 2 s each on 4 vCPUs (AMD EPYC), summing to 5 s.", "HSE06+SOC single point with band energies, 3 runs (3 atoms, 5×5×5 k-mesh, light settings): from 39 s (bands at 20 k-points) to 49 s (bands at 28 k-points) on 16 vCPUs (Intel Xeon), summing to 2.2 min.", "BoltzTraP2, band interpolation and Boltzmann transport (3 atoms, 12 bands, 160 irreducible k-points): 12 s on 4 vCPUs (AMD EPYC).", "BoltzTraP2, band interpolation and search for valleys (3 atoms, 12 bands, 160 irreducible k-points): 5 s on 4 vCPUs (AMD EPYC).", "Together these used 41 vCPU-minutes."]}}